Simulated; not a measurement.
{"formula": "MgMo2O5", "space_group": "Cmcm", "property": "a calculation that gave no result", "of": {"calculation": "magnetocrystalline anisotropy", "settings": {"functional": "r2SCAN", "self-consistent": false}}, "method": {"name": "magnetocrystalline anisotropy, for the crystal as relaxed in r²SCAN+U (U = 2.7 eV on Mo)", "program": "dft"}, "notes": ["The remaining notes are on the crystal's structure and ground state.", "The gap in r²SCAN+U may be too narrow, but a U on Mo or W can also open a gap in a crystal that is really a metal.", "r²SCAN+U can choose the wrong magnetic order, or give one to a crystal that really has none."], "caution": "The crystal's structure or ground state is in some doubt; see the notes after the results.", "structure": {"cell": {"a": 3.812, "b": 10.216, "c": 10.335}, "sites": [["Mg", "4c", 0, 0.1883, 0.25], ["Mo", "8f", 0, 0.1332, 0.5689], ["O", "4c", 0, 0.7693, 0.25], ["O", "8f", 0, 0.0448, 0.1152], ["O", "8f", 0, 0.3113, 0.0607]], "relaxed_in": "r²SCAN+U (U = 2.7 eV on Mo)", "starting_structure": "a calculated one from the Alexandria database"}, "ground_state": {"method": "r²SCAN+U", "program": "dft", "energy_above_hull_meV_per_atom": 95, "magnetic_order": "antiferromagnetic"}, "notes_on_the_results": {"notes": ["The anisotropy is not settled, since second variation couldn't be solved, and self-consistent runs alone aren't made for an order of so low a symmetry. The finest k-mesh has 40 points, with a smearing of 0.05 eV.", "The remaining notes are on the crystal's structure and ground state.", "A U works against bonds between atoms of Mo or W, and favours moments in their place: in our tests with r²SCAN, it removed the pairs of MoO₂'s measured structure, and took the real La₂Mo₂O₇ from 9 to 67 meV per atom above the hull. Here such atoms have moments and lie near enough to bond, so those moments, the structure and any gap may be false, and the crystal may seem more stable than it is."]}, "run_times": {"this_calculation": ["r²SCAN single point with force-theorem magnetic anisotropy, stopped by an error (32 atoms, 45 k-points, spin-polarised): 64 s on 16 vCPUs (AMD EPYC).", "r²SCAN single point, 2 runs (32 atoms, spin-polarised): 25 s (45 k-points) and 28 s (40 k-points) on 16 vCPUs (AMD EPYC).", "pymatgen, Ewald sums of magnetic dipoles: 1 s on 4 vCPUs (AMD EPYC).", "Together these used 31 vCPU-minutes."]}}